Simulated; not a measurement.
{"stack_from_the_bottom_up": "Al3Sc(111) | about 5 Å of melt-quenched TaN | Al3Sc(111)", "subject": "The electrical resistance and the adhesion of a thin melt-quenched film between two conductors, as at the floor of a via in a chip's wiring.", "series": ["Conductors on both sides of about 5 Å of melt-quenched TaN (what changes is the conductor)", "Films of melt-quenched TaN between two crystals of Al3Sc(111) (what changes is the film's thickness)"], "method": {"structure": "Plane-wave PAW r²SCAN in our DFT code, at 0 K, with a smooth cutoff centred on 510 eV and no spin–orbit coupling. The slab has 156 atoms and 87 Å², with vacuum beyond it and a dipole correction. Its crystals share one plane lattice, at which each bulk was relaxed along the normal. Each lead's outer planes keep that bulk's spacing, and the upper ones move as one block. The rest was relaxed with 12 k-points in the plane and 0.2 eV of Gaussian smearing, without spin.", "search": "The film's atoms were placed at random and heated to 5250 K between frozen leads, at a chosen density, on the learned potential PET-MAD-XS. It was cooled at once or within up to 7 ps (with every mass set to 40 u), and then briefly warmed to 700 K with the leads and its thickness free. Of 45 such quenches, PET-MAD picked the lowest that kept both leads whole and were nowhere much ordered, or else the least ordered. r²SCAN relaxed 3, which can order one further, and its lowest is given. So they're small samples of a very fast quench, chosen against order, and neither the film's lowest form nor a deposited film.", "resistance": "Landauer transmission at zero bias between two semi-infinite perfect crystals, from plane-wave PAW DFT in our DFT code, in r²SCAN, PBEsol and LAK (the meta-GGA of Lebeda, Aschebrock and Kümmel), all on one structure. The junction's potential comes from a slab of 252 atoms, with about 15 Å or more of each crystal, k-points that span 38 Å or more, a Gaussian smearing of 0.1 eV and no search for lower electronic states. Each crystal's potential comes from a bulk run of its own. The plane waves fade out smoothly around 510 eV in r²SCAN, 480 eV in PBEsol and 570 eV in LAK. The conductance per area, G, is averaged over the electrons' energies at 300 K, with the atoms at rest, and is summed over 74 inequivalent k-points in r²SCAN, on a fixed mesh of 12×12. With G₁ and G₂ the perfect crystals' ballistic conductances, the specific resistance is 1/G − (1/G₁ + 1/G₂)/2, a formula that takes the arriving electrons' directions to be randomised. 1 fΩ m² is 10⁻¹⁵ Ω m².", "adhesion": "The stack is parted at the weakest rigid cut that was found, which may run through the film, along one of its faces or just inside a lead. The rigid work of separation leaves each half's atoms as they were. The potentials ranked 118 partings, and r²SCAN their best 2. The relaxed work is the same cut's, and is lowered by any energy that the quenched film frees by rearranging, so that cut or another may relax to much less. The whole film is also parted rigidly from each lead, which strips off any of its light atoms that have bonded to that lead, and can leave one with no neighbour. Each half keeps the stack's plane lattice, and for the relaxed work was shaken and relaxed by r²SCAN, with no search for reconstructions. The energies are single points with 22 k-points and 0.15 eV of smearing, extrapolated to none, each with a search for lower electronic states, which tries other magnetic orders in r²SCAN only. PBEsol and RPBE use r²SCAN's structures, scaled evenly to their own mean volume of the two leads."}, "checks_and_errors": {"resistance": "This method missed its lab check. On sharp joins of 27 pairs of elemental metals, the main method differed from the resistances measured in cold, mostly sputtered multilayers by a factor of 1.8 on average, with 16 too high, and several off by over threefold. A magnet counted by a quarter of the sum of its two spins' resistances. Without the 4 pairs that mix most in those samples the mean factor was 1.6. Where two pairs' measurements differ by over 75%, it ordered them rightly 83% of the time. Through a layer of h-BN it was many orders of magnitude under the one measurement, whose transferred sheet may not have been in clean contact. We found no usable measurement for a conducting liner, a residue or a compound's join. As a second code, SIESTA with TBtrans repeated 88 of our smaller junctions in PBEsol, on the same structures and by the same formula. Of those, 53 had a liner or residue, and 81 were drawn at random. It gave no result on 2 more. It hadn't finished 2 more. Our DFT code's whole resistance differed from SIESTA's by a median 1.9%, and by at most 17%.", "adhesion": "Works of adhesion missed our lab check, on 12 similar pairs, nearly all with Cu. Clean cells at 0 K differed from the measurements, most of which were made hot, by 99% of their size on average (10 too high).", "our_tests_of_these_stacks": "In 12 stacks without a quenched film, longer leads with refined k-points moved the resistance by under 4%, but by 9% through graphene, and in eight denser k-points moved the work by under 1%. The other samples show how much the arrangement matters. No wider repeat or slower quench was tried.", "limits": "Each sample is one small periodic patch, whose atoms are at rest. Semilocal functionals can make an oxide or a nitride conduct too well."}, "layers_in_r²SCAN": {"lower Al3Sc": {"crystal": "L12", "surface_cells": 3, "principal_strains_in_the_plane_percent": [0.0, 0.0], "strain_along_the_normal_percent": 0.0}, "TaN": {"atoms": {"Ta": 18, "N": 18}, "atoms_per_nm2": 41.5, "range_of_their_heights_A": 5.35}, "upper Al3Sc": {"crystal": "L12", "surface_cells": 3, "principal_strains_in_the_plane_percent": [0.0, 0.0], "strain_along_the_normal_percent": 0.0, "least_angle_between_its_closest_rows_and_those_of_the_crystal_below_deg": 0, "orientation": "the lower lead's"}}, "resistance": {"by_method": {"r²SCAN": {"specific_resistance_fOhm_m2": 3.74, "conductance_per_fOhm_m2": 0.1788, "perfect_crystal's_ballistic_conductance_per_fOhm_m2": 0.54, "percent_of_channels_reflected": 66.9, "change_in_the_resistance_on_every_other_k_point_percent": 3.8}, "PBEsol": {"specific_resistance_fOhm_m2": 3.51, "conductance_per_fOhm_m2": 0.1867, "perfect_crystal's_ballistic_conductance_per_fOhm_m2": 0.541, "percent_of_channels_reflected": 65.5, "change_in_the_resistance_on_every_other_k_point_percent": 3.0}, "LAK": {"specific_resistance_fOhm_m2": 3.86, "conductance_per_fOhm_m2": 0.1751, "perfect_crystal's_ballistic_conductance_per_fOhm_m2": 0.54, "percent_of_channels_reflected": 67.6, "change_in_the_resistance_on_every_other_k_point_percent": 3.4}}, "range_across_methods_as_percent_of_their_mean": 9.4, "what_it_adds_to_a_via_of_10_by_10_nm_in_r²SCAN_ohm": 37.4}, "adhesion": {"the weakest cut": {"rigid_work_of_separation_J_m2": {"r²SCAN": 2.66, "PBEsol": 2.77, "RPBE": 2.23}, "relaxed_work_of_separation_J_m2": {"r²SCAN": 2.34, "PBEsol": 2.48, "RPBE": 1.95}, "where": "The cut leaves the film whole, and tears 9 Al + 3 Sc from the upper lead.", "work_functions_of_the_relaxed_faces_in_r²SCAN_eV": {"lower half": 3.68, "upper half": 4.33}}, "lower Al3Sc | TaN": {"rigid_work_of_parting_the_whole_film_from_that_lead_J_m2": {"r²SCAN": 4.37, "PBEsol": 4.46, "RPBE": 3.57}}, "TaN | upper Al3Sc": {"rigid_work_of_parting_the_whole_film_from_that_lead_J_m2": {"r²SCAN": 4.52, "PBEsol": 4.63, "RPBE": 3.75}}}, "other_samples": [{"upper_lead's_orientation": "turned by 180° about the normal from the given form's", "r²SCAN_energy_over_the_given_form_J_m2": 0.405, "r²SCAN_specific_resistance_fOhm_m2": 4.34, "r²SCAN_rigid_work_of_separation_J_m2": 2.6, "r²SCAN_relaxed_work_of_separation_J_m2": 2.39, "notes": ["The film is disordered, apart from any layering.", "The cut leaves the film whole, and tears 9 Al + 3 Sc from the upper lead.", "As the halves relaxed, none of the film's 36 atoms moved by over 0.5 Å, and the furthest went 0.3 Å."]}, {"upper_lead's_orientation": "turned by 180° about the normal from the given form's", "r²SCAN_energy_over_the_given_form_J_m2": 0.409, "r²SCAN_specific_resistance_fOhm_m2": 3.61, "r²SCAN_rigid_work_of_separation_J_m2": 2.65, "r²SCAN_relaxed_work_of_separation_J_m2": 2.35, "notes": ["The film is disordered, apart from any layering.", "The cut leaves the film whole, and tears 9 Al + 3 Sc from the upper lead.", "As the halves relaxed, 1 of the film's 36 atoms moved by over 0.5 Å, and the furthest went 0.6 Å."]}], "with_copper_for_comparison": {"Cu(111) | about 5 Å of melt-quenched TaN | Cu(111)": {"specific_resistance_fOhm_m2": {"r²SCAN": 2.07, "PBEsol": 1.98, "LAK": 2.16}, "rigid_work_of_separation_J_m2": {"r²SCAN": 2.69, "PBEsol": 2.87, "RPBE": 1.98}, "notes": ["The cut parts the whole film cleanly from the upper lead."]}}, "bonds_and_charges_in_r²SCAN": {"TaN": {"its_atoms": {"Ta": {"atoms": 18, "mean_bader_charge_e": 1.19}, "N": {"atoms": 18, "mean_bader_charge_e": -1.95}}, "their_neighbours": {"N-N": {"shortest_A": 2.58}, "N-Al": {"shortest_A": 1.88, "within_2.3_A": {"for_each_atom": 1.1, "mean_A": 1.96}}, "N-Sc": {"shortest_A": 2.16, "within_2.59_A": {"for_each_atom": 0.4, "mean_A": 2.2}}, "N-Ta": {"shortest_A": 2.0, "within_2.59_A": {"for_each_atom": 3.4, "mean_A": 2.15}}, "Ta-N": {"shortest_A": 2.0, "within_2.59_A": {"for_each_atom": 3.4, "mean_A": 2.15}}, "Ta-Al": {"shortest_A": 2.74, "within_3.19_A": {"for_each_atom": 1.8, "mean_A": 2.93}}, "Ta-Sc": {"shortest_A": 2.91, "within_3.48_A": {"for_each_atom": 0.7, "mean_A": 3.12}}, "Ta-Ta": {"shortest_A": 2.79, "within_3.48_A": {"for_each_atom": 7.4, "mean_A": 3.08}}}, "the_leads'_atoms_that_it_touches_beyond_that_range": {"Al": {"atoms": 18, "mean_bader_charge_e": 0.3}, "Sc": {"atoms": 6, "mean_bader_charge_e": 1.4}}}, "the leads' deeper relaxed planes": {"lower Al3Sc": {"Al": {"atoms": 18, "mean_bader_charge_e": -0.43}, "Sc": {"atoms": 6, "mean_bader_charge_e": 1.28}}, "upper Al3Sc": {"Sc": {"atoms": 6, "mean_bader_charge_e": 1.28}, "Al": {"atoms": 18, "mean_bader_charge_e": -0.46}}}, "net_bader_charge_e_per_nm2": {"lower Al3Sc": 8.2, "TaN": -15.8, "upper Al3Sc": 7.6}}, "notes": ["The film is disordered, apart from any layering: in its most ordered slice of 16 heavy atoms, the strongest Bragg peak off the normal has 0.69 of a lattice's amplitude, against 0.62 for random places.", "Of its 18 N atoms, the lower lead bonds to 6 and the upper to 4. So its formula is only what was put in, and its own metal has less N to itself than in bulk TaN.", "As the halves relaxed, none of the film's 36 atoms moved by over 0.5 Å, and the furthest went 0.5 Å.", "On parting, 1 Al of the leads moved by over 1 Å (up to 1.1), and the relaxed work includes whatever that rebuilding gains."], "structure": {"about": "The relaxed slab. Its first 24 atoms and its next 24 are perfect crystal, which the lower and the upper lead continue.", "cell_A": [[10.0101, 0.0, 0.0], [-5.005, 8.669, 0.0], [0.0, 0.0, 40.0]], "atoms_A": [["Al", -1.668, 5.779, 8.859], ["Al", 3.337, 2.89, 8.859], ["Al", 8.342, 0.0, 8.859], ["Al", 0.834, 1.445, 8.859], ["Al", 0.834, 7.224, 8.859], ["Al", 5.839, 4.334, 8.859], ["Al", 0.834, 4.334, 8.859], ["Al", 5.839, 1.445, 8.859], ["Al", -4.171, 7.224, 8.859], ["Sc", -1.668, 2.89, 8.859], ["Sc", 3.337, 0.0, 8.859], ["Sc", 3.337, 5.779, 8.859], ["Al", 1.668, 0.0, 6.5], ["Al", 1.668, 5.779, 6.5], ["Al", 6.673, 2.89, 6.5], ["Al", -0.834, 4.334, 6.5], ["Al", 4.171, 1.445, 6.5], ["Al", 4.171, 7.224, 6.5], ["Al", -0.834, 7.224, 6.5], ["Al", 4.171, 4.334, 6.5], ["Al", -0.834, 1.445, 6.5], ["Sc", -3.337, 5.779, 6.5], ["Sc", 1.668, 2.89, 6.5], ["Sc", 6.673, 0.0, 6.5], ["Sc", 4.74, 3.53, 30.468], ["Sc", -0.265, 0.641, 30.468], ["Sc", -0.265, 6.42, 30.468], ["Al", -2.767, 4.975, 30.468], ["Al", 2.238, 2.086, 30.468], ["Al", 2.238, 7.865, 30.468], ["Al", 7.243, 2.086, 30.468], ["Al", -2.767, 7.865, 30.468], ["Al", 2.238, 4.975, 30.468], ["Al", 4.74, 6.42, 30.468], ["Al", -0.265, 3.53, 30.468], ["Al", 4.74, 0.641, 30.468], ["Sc", 6.409, 0.641, 32.827], ["Sc", -3.601, 6.42, 32.827], ["Sc", 1.404, 3.53, 32.827], ["Al", -1.099, 2.086, 32.827], ["Al", -1.099, 7.865, 32.827], ["Al", 3.906, 4.975, 32.827], ["Al", 3.906, 7.865, 32.827], ["Al", -1.099, 4.975, 32.827], ["Al", 3.906, 2.086, 32.827], ["Al", 6.409, 3.53, 32.827], ["Al", 1.404, 0.641, 32.827], ["Al", 1.404, 6.42, 32.827], ["Al", -1.591, 5.743, 15.895], ["Al", 3.483, 2.752, 16.198], ["Al", 8.306, 0.018, 15.909], ["Al", 0.836, 1.407, 16.09], ["Al", 0.836, 7.344, 15.841], ["Al", 5.753, 4.333, 15.997], ["Al", 0.706, 4.193, 16.063], ["Al", 5.832, 1.384, 15.859], ["Al", 5.881, 7.126, 15.906], ["Sc", 8.232, 2.896, 16.01], ["Sc", -1.667, 8.594, 15.815], ["Sc", 3.181, 5.841, 16.374], ["Al", 1.671, 0.004, 13.533], ["Al", 1.697, 5.769, 13.696], ["Al", 6.672, 2.896, 13.584], ["Al", -0.821, 4.297, 13.612], ["Al", 4.163, 1.456, 13.542], ["Al", 4.158, 7.197, 13.674], ["Al", -0.816, 7.218, 13.516], ["Al", 4.165, 4.374, 13.726], ["Al", -0.819, 1.416, 13.682], ["Sc", -3.289, 5.776, 13.56], ["Sc", 1.693, 2.877, 13.679], ["Sc", 6.652, 0.016, 13.504], ["Al", 0.01, 2.884, 11.235], ["Al", 4.999, 0.004, 11.195], ["Al", 4.994, 5.783, 11.245], ["Al", -2.507, 7.221, 11.203], ["Al", 2.505, 4.336, 11.254], ["Al", 7.513, 1.461, 11.21], ["Al", 2.498, 1.456, 11.231], ["Al", 2.509, 7.202, 11.226], ["Al", -2.493, 4.33, 11.211], ["Sc", 9.991, 0.002, 11.274], ["Sc", 0.013, 5.765, 11.251], ["Sc", 5.002, 2.911, 11.258], ["Sc", 4.865, 3.457, 23.498], ["Sc", -0.272, 0.628, 23.494], ["Sc", -0.374, 6.432, 23.305], ["Al", -2.659, 4.914, 23.26], ["Al", 2.245, 2.094, 23.313], ["Al", 2.128, 7.868, 23.331], ["Al", 7.379, 2.131, 23.175], ["Al", -2.761, 7.975, 23.16], ["Al", 2.218, 4.843, 23.284], ["Al", 4.71, 6.343, 23.239], ["Al", -0.146, 3.482, 23.352], ["Al", 4.626, 0.649, 23.13], ["Sc", 6.379, 0.648, 25.684], ["Sc", -3.612, 6.442, 25.668], ["Sc", 1.431, 3.529, 25.767], ["Al", -1.101, 2.091, 25.757], ["Al", -1.121, 7.878, 25.688], ["Al", 3.915, 4.976, 25.731], ["Al", 3.874, 7.86, 25.745], ["Al", -1.088, 4.967, 25.698], ["Al", 3.897, 2.059, 25.758], ["Al", 6.453, 3.54, 25.767], ["Al", 1.426, 0.645, 25.749], ["Al", 1.376, 6.408, 25.69], ["Sc", 3.066, 6.415, 28.068], ["Sc", -1.923, 3.534, 28.082], ["Sc", 3.075, 0.633, 28.076], ["Al", -4.436, 7.859, 28.103], ["Al", 0.566, 4.983, 28.103], ["Al", 5.579, 2.078, 28.11], ["Al", 5.579, 4.977, 28.092], ["Al", 0.571, 2.081, 28.118], ["Al", 0.566, 7.865, 28.087], ["Al", 8.072, 0.638, 28.095], ["Al", -1.941, 6.422, 28.09], ["Al", 3.084, 3.526, 28.113], ["Ta", 5.262, 7.772, 18.57], ["N", 2.98, 6.387, 22.406], ["Ta", -2.951, 5.125, 18.303], ["Ta", 3.781, 7.886, 20.965], ["Ta", 1.474, 3.51, 18.916], ["Ta", 2.181, 8.238, 18.395], ["Ta", 1.095, 1.116, 20.886], ["Ta", -0.915, 4.572, 20.733], ["N", -3.463, 8.544, 17.052], ["N", 0.014, 2.632, 17.329], ["N", 0.087, 2.773, 20.266], ["N", 1.517, 4.995, 17.552], ["N", 5.235, 5.85, 17.264], ["Ta", 6.259, 0.622, 20.84], ["Ta", 4.304, 4.921, 19.127], ["N", 7.955, 0.591, 22.212], ["Ta", 3.626, 2.531, 20.941], ["N", 2.74, 4.307, 20.369], ["Ta", 1.618, 6.049, 20.771], ["Ta", -1.157, 7.917, 20.585], ["N", 7.335, 1.337, 17.224], ["N", 5.672, 5.046, 22.27], ["N", -3.069, 8.302, 19.733], ["N", 0.665, 7.502, 19.588], ["Ta", -3.509, 6.446, 20.849], ["N", 3.623, 3.16, 18.131], ["Ta", 2.787, 1.036, 18.443], ["N", 7.55, 3.394, 19.18], ["Ta", 6.313, 3.627, 20.891], ["Ta", -0.077, 6.195, 18.152], ["N", -1.689, 6.121, 19.58], ["N", 4.437, 1.11, 19.662], ["Ta", 5.702, 2.346, 18.462], ["Ta", 8.871, 1.876, 18.816], ["N", 0.618, 4.842, 22.205], ["N", 3.372, 6.788, 19.154]]}, "run_times": ["r²SCAN relaxation of a bulk crystal, in our DFT code (4 atoms): 11 s on 16 vCPUs (AMD EPYC).", "r²SCAN relaxation of the bulk crystals on their common plane lattice, in our DFT code (4 atoms): 20 s on 16 vCPUs (AMD EPYC).", "melting and quenching of the film with the learned potentials PET-MAD-XS and PET-MAD (156 atoms): 1,003 s on 16 vCPUs (Intel Xeon).", "r²SCAN relaxation of the stack, in our DFT code, 3 runs (156 atoms): 39 to 46 s each on one H100.", "r²SCAN single point, in our DFT code, 14 runs (96 to 156 atoms): 57 to 121 s each on one H100.", "search for the weakest rigid cut with the learned potentials PET-MAD-XS and PET-MAD, 3 runs (156 atoms): 116 to 131 s each on 16 vCPUs (AMD EPYC, Intel Xeon).", "r²SCAN single point, in our DFT code, 11 runs (48 to 60 atoms): 229 to 1,037 s each on 16 vCPUs (AMD EPYC, Intel Xeon).", "r²SCAN relaxation of one of the parted halves, in our DFT code, 3 runs (108 atoms): 22 to 32 s each on one H100.", "PBEsol relaxation of a bulk crystal, in our DFT code (4 atoms): 15 s on 16 vCPUs (AMD EPYC).", "PBEsol single point, in our DFT code, 5 runs (96 to 156 atoms): 33 to 49 s each on one H100.", "RPBE relaxation of a bulk crystal, in our DFT code (4 atoms): 18 s on 16 vCPUs (AMD EPYC).", "RPBE single point, in our DFT code, 5 runs (96 to 156 atoms): 30 to 42 s each on one H100.", "r²SCAN relaxation of one of the parted halves, in our DFT code, 3 runs (48 atoms): 84 to 232 s each on 16 vCPUs (Intel Xeon).", "PBEsol single point, in our DFT code, 4 runs (48 to 60 atoms): 160 to 437 s each on 16 vCPUs (AMD EPYC, Intel Xeon).", "RPBE single point, in our DFT code, 4 runs (48 to 60 atoms): 162 to 461 s each on 16 vCPUs (AMD EPYC, Intel Xeon).", "r²SCAN single point, in our DFT code, in which at least one calculation stopped for want of memory, 2 runs: 792 to 988 s each on 16 vCPUs (Intel Xeon).", "r²SCAN transmission in our DFT code, 3 runs (252 atoms): 114 to 130 s each on one H100.", "PBEsol transmission in our DFT code (252 atoms): 114 s on one H100.", "LAK transmission in our DFT code (252 atoms): 140 s on one H100."]}